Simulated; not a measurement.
{"formula": "AuUI6", "space_group": "C2/m", "property": "magnetic ground state among collinear orders", "method": {"name": "r²SCAN+rVV10", "program": "dft", "known_error": "On compounds of Ce, Yb and the actinides in our tests, it told rightly whether a magnet has a net moment or is an antiferromagnet in 29 of 41, and gave moments to 30 of 43 that have no magnetic order. Its competing phases and elements may have used any of our builds. Put on one zero, their energies agreed within 0.13 meV per atom in nine of ten, but about one magnetic run in fifty ended in another state."}, "notes": ["The moments are spins alone, and a site's is that within a sphere whose radius is about 0.4 of its atom's shortest bond.", "A label such as I1 counts that element's sites, in the structure's order.", "The values with spin–orbit coupling rest on a further run, with no atom moved and the spins started along c. All the others leave it out. A small change in an actinide's spin doesn't show that the coupling matters little.", "A partly filled 5f shell has several states in r²SCAN, and a calculation can end in one that is up to 0.1 eV per atom above the lowest, with another gap and another ranking of the magnetic orders.", "The moments on uranium are the spins alone, without the orbital moment, which opposes the spin and is usually as large or larger. The real moments on uranium, and their order, may be quite different, or they may vanish.", "r²SCAN puts the filled 5f levels of uranium too high and the empty ones too low, so the real gap may be much wider than r²SCAN's, as it was by 1.5 to 2 eV in our tests of three dioxides."], "caution": "Some of these results are doubtful; see the notes after them.", "structure": {"cell": {"a": 7.446, "b": 12.527, "c": 7.924, "beta": 121.7}, "sites": [["Au", "2a", 0, 0, 0], ["U", "2c", 0, 0, 0.5], ["I", "4i", 0.4593, 0, 0.7307], ["I", "8j", 0.0048, 0.1711, 0.24]], "relaxed_in": "r²SCAN+rVV10", "starting_structure": "a calculated one from the Alexandria database"}, "values": {"magnetic_order": "ferromagnetic", "kind_of_order_is_decided_in_this_method": false, "net_moment_μB_per_formula_unit": 1.0, "magnetisation_T": 0.037, "site_moments_μB": {"Au": -0.18, "U": 1.81, "I1": -0.08, "I2": -0.11}, "with_spin_orbit": {"sizes_of_spin_moments_μB": {"Au": 0.15, "U": 1.61}, "net_spin_moment_μB_per_formula_unit": 0.96}, "without_it_on_the_same_k_points": {"sizes_of_spin_moments_μB": {"Au": 0.18, "U": 1.81}, "net_spin_moment_μB_per_formula_unit": 1.0}}, "ground_state": {"method": "r²SCAN+rVV10", "program": "dft", "energy_above_hull_meV_per_atom": 33}, "notes_on_the_results": {"notes": ["By their coarse meshes of k-points, the list's energies can be several meV off.", "The magnetic order is undecided, since the states that were compared may fill their orbitals differently. The values are for the one that ends lowest. The pairs that I bridges at over 140° are Au–I–U at 6.34 Å (180°), all opposed.", "This is the lowest state found from 12 collinear starts. The list's distances and energies, per U, are from rougher runs with fewer k-points, on the structure to which parallel spins first relaxed. With the full k-points, and relaxed only where that promised a gain, the best other state lies 50 meV per U higher. The list leaves out further states, from +61 up.", "The spins lie far apart for so large a coupling. So the final difference probably comes from a distortion or a state that only one of the orders reached."]}}